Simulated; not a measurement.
{"formula": "YbVO4", "space_group": "I4_1/amd", "property": "relaxed structure and ground state", "method": {"name": "r²SCAN0", "program": "dft", "in_general": "The crystal is relaxed with density functional theory in a plane-wave PAW code, using r²SCAN0, a hybrid of r²SCAN with a quarter of exact exchange, with spin. DFT starts from a learned potential's guess (PET-MAD or PET-OMat) where that lies near the starting structure, and from the starting structure too where the guess goes far. A few collinear magnetic orders are tried wherever a moment survives, and the relaxation keeps the starting symmetry unless such an order lowers it. All this is at 0 K, for perfectly ordered crystals, without zero-point energy, spin–orbit coupling, a Hubbard U or long-range dispersion forces. Here r²SCAN relaxes each crystal first and searches its magnetic orders. r²SCAN0 then relaxes it again on a coarser k-mesh, and its energy is corrected to the usual mesh by the change that r²SCAN shows between the two. In HSE06, where we tested it, that leaves an error of about 2 meV per atom in an insulator, and up to 20 in a metal. Where both functionals give a crystal no moments and a gap of over 0.15 eV, and r²SCAN shows that the coarser mesh displaces its structure, that is corrected in the same way."}, "notes": ["Yb's 4f electrons are in the valence. Functionals often place such levels poorly, and we haven't tested r²SCAN0 on them."], "structure": {"origin_choice": 2, "cell": {"a": 7.009, "c": 6.206}, "sites": [["Yb", "4a", 0, 0.75, 0.125], ["V", "4b", 0, 0.25, 0.375], ["O", "16h", 0, 0.0648, 0.2012]], "relaxed_in": "r²SCAN0", "starting_structure": "a calculated one from the Materials Project", "before_relaxation": {"space_group": "I4_1/amd", "origin_choice": 2, "cell": {"a": 7.285, "c": 6.414}, "sites": [["Yb", "4a", 0, 0.75, 0.125], ["V", "4b", 0, 0.25, 0.375], ["O", "16h", 0, 0.0632, 0.2066]]}}, "values": {"volume_Å3_per_atom": 12.7, "density_g_per_cm3": 6.27, "band_gap_eV": 5.68, "least_direct_gap_eV": 5.68, "magnetic_order": "ferromagnetic", "net_spin_moment_μB_per_formula_unit": 1.0, "largest_atomic_spin_moment_μB": 1.0}, "notes_on_the_results": {"notes": ["Relaxed YbVO₄: space group I4_1/amd, 12 atoms in the primitive cell, 12.70 Å³ per atom, 6.27 g/cm³", "Neighbours: Yb has 8 O (4 at 2.26 and 4 at 2.41 Å) [distorted YbO₈ triangular dodecahedron]. V has 4 O at 1.69 Å [VO₄ tetrahedron, angles 101 to 114°]. O has 1 V at 1.69 Å and 2 Yb at 2.26 and 2.41 Å. The shortest Yb–V distance is 3.10 Å, Yb–Yb 3.83 Å and V–V 3.83 Å.", "Formation energy: −3.262 eV per atom, from fcc Yb (space group Fm-3m), bcc V (space group Im-3m) and O₂ molecules.", "Magnetism: undecided, since an order that lay near or below parallel spins in rougher runs has no final run on this structure. The results here are for the lowest that has one, which is ferromagnetic, with a net moment of 1.00 μB per formula unit (μ₀M = 0.153 T). That doubt is from r²SCAN's search. The moments within atomic spheres, whose radii are about 0.4 of each atom's shortest bond and so grow with it, are Yb 1.00 μB. r²SCAN searched the magnetic orders from 13 collinear starts, and its best with opposed spins was then relaxed in r²SCAN0 too. In r²SCAN0 that lies 83 meV per Yb above parallel spins. The hybrid's coarser k-mesh shifts r²SCAN's own difference between the two by 39 meV per Yb, and may shift the hybrid's by much of that. So that difference isn't given as the energy between orders.", "This order shifts atoms by up to 0.01 Å, which is averaged out in the structure above. Before that averaging, Yb has 8 O at 2.25 to 2.42 Å.", "r²SCAN had relaxed the crystal to 12.89 Å³ per atom.", "Band gap (r²SCAN0): 5.68 eV, direct, at Γ. Both edges belong to the minority spin. On this structure r²SCAN's gap is 0.82 eV, and direct, at the zone-boundary point k = (1, 0, 0). Here k is in the reciprocal axes of the conventional cell."]}, "run_times": {"this_calculation": ["r²SCAN single point, 20 runs: from 15 s (12 atoms, 5×5×5 k-mesh, light settings) to 15 min (24 atoms, 128 k-points, spin-polarised) on 4 vCPUs, summing to 50 min.", "r²SCAN single point, 14 runs (spin-polarised): from 32 s (24 atoms, 64 k-points, light settings) to 8.7 min (24 atoms, 128 k-points) on 16 vCPUs, summing to 38 min.", "r²SCAN relaxation, 7 runs (spin-polarised): from 38 s (12 atoms, 256 k-points, 5 steps) to 7.7 min (24 atoms, 63 k-points, 2 steps) on 16 vCPUs, summing to 28 min.", "r²SCAN relaxation, 3 runs (spin-polarised): from 5.1 min (12 atoms, 576 k-points, 3 steps) to 14 min (24 atoms, 63 k-points, 6 steps) on 4 vCPUs, summing to 28 min.", "r²SCAN0 single point, 5 runs (spin-polarised): from 4.7 min (24 atoms, 32 k-points) to 28 min (12 atoms, 45 k-points) on 16 vCPUs (AMD EPYC), summing to 79 min.", "PBEsol+U single point, 2 runs (24 atoms, 9 k-points, spin-polarised): 24 to 69 s each on 4 vCPUs (AMD EPYC).", "r²SCAN0 relaxation, 2 runs (24 atoms, 32 k-points, spin-polarised): 33 min (6 steps) and 64 min (7 steps) on 16 vCPUs (AMD EPYC).", "r²SCAN single point with band energies, 3 runs (12 atoms, 256 k-points, spin-polarised): from 33 s (bands at 40 k-points) to 62 s (bands at 245 k-points) on 16 vCPUs (AMD EPYC), summing to 2.6 min.", "r²SCAN0 single point with band energies (12 atoms, 45 k-points, bands at 4 k-points, spin-polarised): 29 min on 16 vCPUs (AMD EPYC).", "Together these used 78 vCPU-hours."]}}